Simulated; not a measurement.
{"formula": "Y8CuAg2", "space_group": "Cm", "property": "plasma frequency and Fermi velocity", "method": {"name": "r²SCAN", "program": "The DFT code and BoltzTraP2 26.3.1", "known_error": "In our tests on 28 metals, its plasma frequencies missed the measured ones by 13% in the median and were mostly too high, most of all in the magnets Fe and FeSn, at 1.7 and 2.6 times the measured."}, "notes": ["BoltzTraP2 interpolated the bands from 1438 irreducible k-points. The sums over the Fermi surface are at 300 K, without spin–orbit coupling. The plasma frequency is Drude's, unscreened. All electrons are taken to have one mean free path λ, which isn't calculated. Correlations that make electrons heavier are left out.", "These are the figures of the magnetic order that is given, and can change much with that order."], "caution": "The crystal's structure or ground state is in some doubt; see the notes after the results.", "structure": {"cell": {"a": 7.26, "b": 16.745, "c": 5.992, "beta": 121.11}, "sites": [["Y", "2a", 0, 0, 0], ["Y", "2a", 0.4605, 0, 0.6897], ["Y", "4b", -0.0076, 0.1144, 0.4793], ["Y", "4b", 0.219, 0.3034, 0.8112], ["Y", "4b", 0.4346, 0.1191, 0.1467], ["Cu", "2a", 0.7, 0, 0.4676], ["Ag", "4b", 0.2147, 0.2296, 0.3155]], "relaxed_in": "r²SCAN", "starting_structure": "a calculated one from the Alexandria database"}, "values": {"plasma_frequency_eV": 1.84, "rms_fermi_velocity_1e5_m_per_s": 2.23, "resistivity_times_mean_free_path_1e-16_ohm_m2": 34.8, "lowest_plasma_frequency_eV": 1.34, "highest_plasma_frequency_eV": 2.4, "resistivity_times_mean_free_path_along_best_axis_1e-16_ohm_m2": 23.4, "resistivity_times_mean_free_path_along_worst_axis_1e-16_ohm_m2": 55.2, "spin_polarisation_of_current_percent": 3}, "ground_state": {"method": "r²SCAN", "program": "dft", "energy_above_hull_meV_per_atom": 108, "magnetic_order": "ferromagnetic", "kind_of_order_is_decided_in_this_method": false}, "notes_on_the_results": {"notes": ["The plasma frequency is 2.40 eV at 5° from a, 1.62 at 5° from the normal to the ab plane and 1.34 along b, with a root mean square of 1.84.", "The resistivity times λ is 23.4 × 10⁻¹⁶ Ω m² along a, 39.4 normal to the ab plane and 55.2 along b, with a harmonic mean of 34.8.", "The mean plasma frequency is 1.32 eV for the majority spin and 1.28 eV for the minority spin, which add in squares. In these sums the two spins have 0.33 and 0.41 states per eV and atom, with root-mean-square velocities of 2.38 and 2.09 × 10⁵ m/s. With one relaxation time, the current's spin polarisation is 3%, in favour of the majority spin.", "The remaining notes are on the crystal's structure and ground state.", "The magnetic order is undecided, since the lowest states are too close to rank with confidence. DFT often gives a metal weak moments that the real one lacks, so this one's may not be real."]}, "run_times": {"this_property": ["r²SCAN single point with band energies, 8 runs (11 atoms, 325 k-points, spin-polarised): from 2.4 min to 5.5 min (both of those: bands at 320 k-points) on 16 vCPUs (Intel Xeon), summing to 29 min.", "BoltzTraP2, band interpolation and Boltzmann transport, 4 runs (11 atoms): from 4 s (19 bands, 78 irreducible k-points) to 16 s (19 bands, 1,438 irreducible k-points) on 4 vCPUs (AMD EPYC), summing to 30 s.", "Together these used 7.8 vCPU-hours."]}}